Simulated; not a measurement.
{"property": "hyperfine couplings of a paramagnetic defect, as ESR and ENDOR would see them", "host": "wurtzite GaN", "formula": "GaN", "defect": "Al on a site of Ga next to Fe on a site of Ga", "symbol": "Al_Ga–Fe_Ga", "charge": -1, "spin_S": "2", "method": "HSE06 in the plane-wave PAW program VASP 6.6.1 (a patched build), in a supercell at a fixed spin. The starting structure and the spin came from an earlier search over sites, shapes and spins, in r²SCAN and HSE06 in our DFT code.", "no_result": "Its calculation didn't finish. So it has no couplings here, which says nothing of the real defect's.", "run_times": ["an HSE06 relaxation and hyperfine couplings in VASP, with no result as it passed its time limit: 60,004 s on 32 vCPUs (Intel Xeon)."]}